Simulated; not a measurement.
{"formula": "La3InS6", "space_group": "P2_12_12", "property": "surface energy and band edges", "of": {"face": "(0 1 0)", "termination": "half a plane of In, with S at 0.29 Å beneath it as cut"}, "method": {"name": "r²SCAN on a slab, with HSE06 for the band edges that are marked so", "program": "dft", "known_error": "In our tests on ten faces, ionisation energies were on average 0.4 eV off in HSE06 and 0.8 in r²SCAN, and up to 1.1 and 1.7 too low (MgO), and seven faces' affinities 0.3 and 0.4 eV off on average, and up to 0.9 and 1.2; the surface energy is untested."}, "notes": ["The band edges are the crystal's own, and leave out the face's states in the gap.", "The cut leaves half of one plane on each side, and a face that ends in a whole plane can have very different values.", "The cut breaks 8.7 In–S (2.45 to 2.69 Å) and 7.0 La–S (3.09 to 3.11 Å) bonds per nm², for the two new faces together.", "The slab is bare and stoichiometric. A learned potential (PET-OMat) chose its cut and starting positions, from which r²SCAN relaxed it, with its middle held. A reconstruction may have been missed.", "The remaining notes are on the crystal's structure and ground state.", "The gap in r²SCAN is typically 20 to 30% too narrow, by our tests."], "caution": "Some of these results are doubtful; see the notes after them.", "values": {"surface_energy_J_per_m2": 0.81, "ionisation_energy_eV": 6.28, "electron_affinity_eV": 4.89, "ionisation_energy_hse06_eV": 6.61, "electron_affinity_hse06_eV": 4.79, "gap_at_face_eV": 1.06, "filled_surface_states_above_valence_top_eV": 0.34, "tensile_surface_stress_averaged_over_directions_N_per_m": -0.8, "outer_atoms_move_out_from_slab_middle_A": {"In": {"least": -1.36, "greatest": -0.56}}}, "structure": {"cell": {"a": 14.012, "b": 17.003, "c": 4.09}, "sites": [["La", "4c", 0.0355, 0.2203, 0.2474], ["La", "4c", 0.1914, 0.6421, 0.2463], ["La", "4c", 0.2486, 0.3899, 0.2427], ["In", "2a", 0, 0, 0.9244], ["In", "2b", 0, 0.5, 0.7462], ["S", "4c", 0.0193, 0.3984, 0.2461], ["S", "4c", 0.103, 0.912, 0.2628], ["S", "4c", 0.1058, 0.1068, 0.7489], ["S", "4c", 0.114, 0.7432, 0.7476], ["S", "4c", 0.1767, 0.2823, 0.7447], ["S", "4c", 0.1861, 0.5168, 0.7459]], "relaxed_in": "r²SCAN", "starting_structure": "a measured one from the Crystallography Open Database", "slab": {"atoms": 160, "thickness_A": 34.0, "surface_cell": {"a": 8.18, "b": 14.01, "gamma": 90.0}}}, "ground_state": {"method": "r²SCAN", "program": "dft", "energy_above_hull_meV_per_atom": 0, "magnetic_order": "none"}, "notes_on_the_results": {"notes": ["Relaxing forms new In–S bonds of 2.39 Å in place of severed ones.", "It moves S atoms by up to 1.4 Å, so the values are of a face that has rearranged, and may no longer end as it was cut."]}, "run_times": {"this_property": ["The learned potential PET-OMat, first guess at the structure, which DFT may not use (40 atoms): 11 s on 4 vCPUs (AMD EPYC).", "The learned potential PET-OMat, screening and relaxations of candidate slabs, 5 runs: from 96 s (at most 128 atoms, 1 face) to 8.1 min (at most 128 atoms, 12 faces) on 16 vCPUs, summing to 16 min.", "r²SCAN relaxation in a fixed cell, 5 runs (4 k-points, cell with vacuum): from 32 s (40 atoms, 5 steps) to 4.4 min (160 atoms, 7 steps) on 16 vCPUs (AMD EPYC), summing to 10 min.", "r²SCAN single point, 19 runs: from 19 s (40 atoms, 20 k-points) to 6.4 min (80 atoms, 42 k-points, cell with vacuum) on 16 vCPUs (AMD EPYC), summing to 34 min.", "r²SCAN single point (40 atoms, 15 k-points): 40 s on 4 vCPUs (AMD EPYC).", "r²SCAN single point, 3 runs (cell with vacuum): from 6.0 min (120 atoms, 28 k-points) to 8.3 min (160 atoms, 21 k-points) on 32 vCPUs (AMD EPYC), summing to 20 min.", "r²SCAN single point with band energies, 3 runs: from 21 s (40 atoms, 24 k-points, bands at 1 k-point) to 7.0 min (160 atoms, 6 k-points, bands at 14 k-points, cell with vacuum) on 16 vCPUs (AMD EPYC), summing to 11 min.", "r²SCAN single point with band energies (40 atoms, 10 k-points, bands at 1 k-point): 38 s on 4 vCPUs (AMD EPYC).", "HSE06 single point (40 atoms, 6 k-points): 37 s on 32 vCPUs (AMD EPYC).", "HSE06 single point (80 atoms, 2 k-points, cell with vacuum): 2.5 min on 16 vCPUs (AMD EPYC).", "Together these used 31 vCPU-hours.", "These runs were for 6 cuts of its faces together."]}}